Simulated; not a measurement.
{"formula": "Fe(SeO4)F", "space_group": "C2/c", "property": "magnetocrystalline anisotropy and orbital moments", "method": {"name": "r²SCAN with spin–orbit coupling, in the projected form, by second variation, without the spins' canting", "program": "dft", "known_error": "On insulators with first-row d³ or high-spin d⁵ ions in our tests, it missed the measured anisotropy by up to 0.35 meV per magnetic atom. On eight of those in the DFT code, second variation missed by up to 0.13 meV, which was half of that crystal's measured value, and gave the wrong sign for one with a tiny anisotropy. r²SCAN has no unique form for spins that can tilt. On 60 random magnets with small cells, in the DFT code but with older PAW data and coarser k-meshes, the spin–orbit part in its multicollinear form, which we trust less, differed from the projected form's by a median of 21%, and had the other sign for 6."}, "notes": ["These values belong to the calculated collinear order, which may well not be the real one, and another order would have others.", "In the calculated order, spins are opposed in all of the Fe–Fe pairs at 3.76 Å and in none at 5.25 Å. The real crystal's pattern can be another.", "The anisotropy is for 0 K, and includes the dipolar energy. We haven't tested the orbital moments against measurements.", "An element's sites are numbered as they come in the structure.", "The remaining notes are on the crystal's structure and ground state.", "In our tests on oxides, the gap in r²SCAN with a U missed measured ones by 0.5 eV on average, and was about as often too wide as too narrow.", "r²SCAN+U can choose the wrong magnetic order, or give one to a crystal that really has none."], "structure": {"cell": {"a": 7.587, "b": 7.308, "c": 7.513, "beta": 120.13}, "sites": [["Fe", "4a", 0, 0, 0], ["Se", "4e", 0, 0.3881, 0.25], ["O", "8f", 0.0185, 0.2639, 0.4416], ["O", "8f", 0.1975, 0.4757, 0.8385], ["F", "4e", 0, 0.9303, 0.25]], "relaxed_in": "r²SCAN+U (U = 2.5 eV on Fe)", "starting_structure": "a calculated one, made by putting other elements into a structure from the Materials Project or the Crystallography Open Database and relaxing it with the learned potential PET-OMat"}, "values": {"anisotropy_constant_MJ_per_m3": 0.085, "anisotropy_energy_meV_per_magnetic_atom": 0.048, "easy_axis": "b", "hard_axis": "[−0.23 0 1]", "direction_is_clear_of_the_known_error": false, "orbital_moments_μB": {"spins along b": {"Fe": 0.014}, "spins along [302]": {"Fe": 0.013}}}, "ground_state": {"method": "r²SCAN+U", "program": "dft", "energy_above_hull_meV_per_atom": 0, "magnetic_order": "antiferromagnetic"}, "notes_on_the_results": {"notes": ["Spin–orbit coupling is added to the collinear state by second variation. In r²SCAN the spin moments within atomic spheres are Fe ±3.95, O1 ±0.07, O2 ±0.06 μB. This calculation leaves out the U, so its moments and gap differ from the ground state's. Without spin–orbit coupling, and on a rough k-mesh, the gap is about 2.0 eV.", "The easiest direction comes out as b. Spins along [302] cost 0.048 meV per magnetic atom more, and along [−0.23 0 1], the hardest, 0.170. The barrier between the first two is K = 0.085 MJ/m³. K is less than semilocal functionals usually miss by in an insulator, so which direction is easier isn't settled.", "In meV per magnetic atom, the energy along [302] less that along b is made of +0.045 from spin–orbit coupling in second variation and +0.003 from the dipolar fields between the atoms (without a sample's shape). Half the change in each element's spin–orbit energy is Fe +0.031, Se +0.011, O +0.011, F −0.008. That splits what two elements cause together equally between them, and would add up to the first part if second order were exact.", "Orbital moments are means over a site's atoms, projected on orthogonalised (Löwdin) atomic orbitals, in second variation, and positive where parallel to the atom's spin.", "The dipolar part is summed over the spin density of the run without spin–orbit coupling. It leaves out each atom's field on itself, taking an atom to be all the points that lie nearest to it. With touching spheres as the atoms, it would be +0.004 meV per magnetic atom, in place of +0.003.", "In its projected form, r²SCAN sees the spin density only along the direction that is being tested, so a tilt of the spins away from that direction has no exchange field. Symmetry lets the spins cant when they lie along some of these directions. The projected form leaves out the energy of that canting, which can exceed the whole anisotropy, and reverse its sign. Second variation in the multicollinear form, which includes canting but can also give an ion a false anisotropy, above all one of spin ½, would make the whole energy along [302] less that along b +0.075 meV per magnetic atom, in place of +0.048.", "The finest k-mesh has 288 points, with a smearing of 0.05 eV. The directions are compared by their free energies at that smearing. The PAW data and the cutoff, of 627 eV, are the defaults of the DFT code."]}, "run_times": {"this_property": ["r²SCAN single point (28 atoms, 36 k-points, spin-polarised): 23 s on 8 vCPUs (Intel Xeon).", "NumPy and SciPy, dipolar sum over the spin density: 15 s on 8 vCPUs (Intel Xeon).", "r²SCAN single point with force-theorem magnetic anisotropy, continued from the converged state, 2 runs (28 atoms, 36 k-points, 288-point k-mesh for the non-self-consistent bands, spin-polarised): 6.3 to 8.8 min each on 8 vCPUs (Intel Xeon).", "Together these used 2.1 vCPU-hours."]}}